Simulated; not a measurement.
{"formula": "C12H10CuN2O6", "space_group": "Cc", "property": "magnetic ground state among collinear orders", "method": {"name": "r²SCAN+rVV10", "program": "dft", "known_error": "On insulators without a U in our tests, it told rightly whether a magnet has a net moment or is an antiferromagnet in 124 of 135, missed measured ordered moments by 0.4 μB on average, and gave an order to 9 of 22 that really have none. Its competing phases and elements may have used one too. Put on one zero, their energies agreed within 0.13 meV per atom in nine of ten, but about one magnetic run in fifty ended in another state."}, "notes": ["The moments are spins alone, and a site's is that within a sphere whose radius is about 0.4 of its atom's shortest bond.", "A label such as N1 counts that element's sites, in the structure's order.", "r²SCAN binds monovalent Cu in oxides too weakly against divalent Cu and the metal, by about 0.1 eV for each Cu atom in our test against measurement. So it makes Cu₂O unstable against CuO and Cu, though the real one is stable.", "Without a U, the gap in r²SCAN+rVV10 of a compound with moments on an open d shell can be several times too narrow."], "caution": "Some of these results are doubtful; see the notes after them.", "structure": {"cell": {"a": 11.277, "b": 8.283, "c": 12.259, "beta": 94.66}, "sites": [["N", "4a", 0, 0.0162, 0], ["N", "4a", 0.0096, 0.0227, 0.3213], ["H", "4a", 0.0412, 0.318, 0.0558], ["H", "4a", 0.1274, 0.4147, 0.5437], ["H", "4a", 0.1358, 0.2092, 0.7311], ["H", "4a", 0.2088, 0.1743, 0.2424], ["H", "4a", 0.1924, 0.1522, 0.4954], ["H", "4a", 0.2198, 0.4844, 0.7182], ["H", "4a", 0.2397, 0.1197, 0.1237], ["H", "4a", 0.3372, 0.134, 0.4476], ["H", "4a", 0.3048, 0.2991, 0.5314], ["H", "4a", 0.3549, 0.1078, 0.9115], ["Cu", "4a", 0.0147, 0.0283, 0.1616], ["C", "4a", 0.0336, 0.0807, 0.9053], ["C", "4a", 0.0814, 0.3509, 0.9818], ["C", "4a", 0.0827, 0.2417, 0.895], ["C", "4a", 0.1304, 0.4964, 0.4752], ["C", "4a", 0.1309, 0.2927, 0.7988], ["C", "4a", 0.181, 0.4497, 0.3801], ["C", "4a", 0.1787, 0.4454, 0.7907], ["C", "4a", 0.2685, 0.2177, 0.4675], ["C", "4a", 0.3938, 0.2808, 0.0571], ["C", "4a", 0.4151, 0.2152, 0.789], ["C", "4a", 0.4507, 0.3698, 0.973], ["C", "4a", 0.4574, 0.3449, 0.8626], ["O", "4a", 0.1795, 0.1132, 0.178], ["O", "4a", 0.2359, 0.3053, 0.3689], ["O", "4a", 0.341, 0.1497, 0.0337], ["O", "4a", 0.3645, 0.0897, 0.8305], ["O", "4a", 0.3992, 0.3466, 0.151], ["O", "4a", 0.4266, 0.227, 0.6902]], "relaxed_in": "r²SCAN+rVV10", "starting_structure": "a measured one from the Crystallography Open Database"}, "values": {"magnetic_order": "antiferromagnetic", "kind_of_order_is_decided_in_this_method": true, "net_moment_μB_per_formula_unit": 0.0, "site_moments_μB": {"N1": [0.04, -0.04], "N2": [0.05, -0.05], "Cu": [0.67, -0.67], "O5": [0.07, -0.07]}, "list_of_orders": [{"order": "the ground state's order (spins opposed in all of the Cu–Cu pairs at 6.15 Å and none at 7.00 Å)", "energy_meV_per_magnetic_atom": -22}, {"order": "spins opposed in all of the Cu–Cu pairs at 6.15 Å and all at 7.00 Å", "energy_meV_per_magnetic_atom": -22}, {"order": "spins opposed in half of the Cu–Cu pairs at 6.15 Å and none at 7.00 Å", "energy_meV_per_magnetic_atom": -11.1}, {"order": "spins opposed in half of the Cu–Cu pairs at 6.15 Å and all at 7.00 Å", "energy_meV_per_magnetic_atom": -11.0}, {"order": "parallel spins", "energy_meV_per_magnetic_atom": 0}]}, "ground_state": {"method": "r²SCAN+rVV10", "program": "dft", "energy_above_hull_meV_per_atom": 211}, "notes_on_the_results": {"notes": ["By their coarse meshes of k-points, the list's energies can be several meV off.", "Its volume ends 5% smaller than in the measured structure from which it began. The calculation leaves out thermal and zero-point expansion.", "Spins are opposed in all of the Cu–Cu pairs at 6.15 Å and in none at 7.00 Å. The spins form alternating (001) layers, 6.1 Å apart. With its spins parallel, the net moment is 1.00 μB per formula unit, which counts the spin outside the spheres too.", "This is the lowest state found from seven collinear starts. The list's distances and energies, per Cu, are from rougher runs with fewer k-points, on the structure relaxed from parallel spins. With the two compared states relaxed and with the full k-points, this state lies 22 meV per Cu below parallel spins. The list leaves out further states, from +0.1 up."]}}